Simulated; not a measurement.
{"formula": "CuGaO2", "space_group": "R-3m", "property": "a calculation that gave no result", "of": {"calculation": "a search for hops corrected by DFT", "settings": {"ion": "Cu", "by": "interstitial", "directions": 3}}, "method": {"name": "a search for hops corrected by DFT, for the crystal as relaxed in r²SCAN", "program": "UPET 0.3.1, and the DFT code"}, "notes": ["The remaining notes are on the crystal's structure and ground state.", "r²SCAN puts Cu's and Ag's filled d levels too high, so such a compound's gap is typically 0.8 to 1.5 eV too narrow, and can close."], "caution": "Some of these results are doubtful; see the notes after them.", "structure": {"cell": {"a": 2.966, "c": 17.148}, "sites": [["Cu", "3a", 0, 0, 0], ["Ga", "3b", 0, 0, 0.5], ["O", "6c", 0, 0, 0.1079]], "relaxed_in": "r²SCAN", "starting_structure": "a calculated one from the Materials Project"}, "ground_state": {"method": "r²SCAN", "program": "dft", "energy_above_hull_meV_per_atom": 0, "magnetic_order": "none"}, "notes_on_the_results": {"notes": ["No barrier is given for interstitial Cu in all three directions, since DFT didn't settle the saddle in 10 steps from the learned potential's structure. The search ran in the learned potential PET-OMat, in a supercell of 64 atoms that repeats every 8.9 Å, with the crystal's lattice held. The interstitial is made by adding Cu⁺, against a uniform background charge. As the potential relaxes it, without DFT, the interstitial can rest in several forms. Form A is at (0.67, 0.33, 0.02), with 3 O at 2.25 to 2.30 Å, 3 more O at 2.82 to 2.86 Å and 4 Ga at 3.01 to 3.16 Å. Form B, which is 0.03 eV higher, is a pair of Cu atoms 2.24 Å apart that share one Cu site. In r²SCAN, with the potential's correction for the cell's size, form A is the lowest, and form B is 0.10 eV higher. Energies are counted from the interstitial's lowest form, and the potential's values, with the same correction for the cell's size, are in brackets. Those, and the lengths of the hops, come from structures that the potential relaxed and DFT didn't. The interstitial's hop calculated in r²SCAN is one from form B to form B, in which 3 atoms move together, by 5.97, 1.07 and 1.07 Å, with its saddle at 3.82 eV (3.48). DFT's steps broke off before they had settled the saddle at 3.82 eV, so that energy is only the last step's, and is no result. The potential's own energies, on structures that it relaxed and DFT didn't, give 3.48 eV. Taken as they stand, DFT's give a path in all three directions at 3.82 eV, which includes −0.02 eV for the cell's size, from structures that the potential relaxed and DFT didn't. That figure comes from a run that broke down, so it is no result. The path also needs 1 other kind of hop, with a lower saddle, which only the potential calculated. Within one search, any second potential only recalculates the energies, with no atom moved, and its figures aren't given here.", "In hindsight, the atoms don't move in step in the hop whose moves are 5.97, 1.07 and 1.07 Å, though they're said to move together. At the top of its path, at least one of them has under a third of the fastest one's pace, for the length of its move."]}, "run_times": {"this_calculation": ["The learned potential PET-MAD, relaxations and nudged elastic bands for an interstitial's hops (65 atoms, at least 20 paths, minima and saddles relaxed again with 257 atoms): 1.9 h on 16 vCPUs (Intel Xeon).", "The learned potential PET-OMat, relaxations and nudged elastic bands for an interstitial's hops (65 atoms, at least 26 paths, minima and saddles relaxed again with 257 atoms): 63 min on 16 vCPUs (Intel Xeon).", "The learned potential PET-OMat, finite-difference Hessian to precondition DFT's steps, 3 runs (65 atoms): 59 to 60 s each on 4 vCPUs (AMD EPYC), summing to 3.0 min.", "r²SCAN single point, 15 runs (65 atoms, 1 k-point, charged cell): 46 to 59 s each on 4 vCPUs (AMD EPYC), summing to 13 min.", "Together these used 48 vCPU-hours."]}}